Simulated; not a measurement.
{"formula": "BaMgIn", "space_group": "C2/m", "property": "relaxed structure and formation energy", "method": {"name": "r²SCAN", "program": "dft", "known_error": "On alloys and other crystals with few anions or none in our tests, it missed measured formation enthalpies by 0.05 eV per atom and volumes by 1.5% on average. Its competing phases and elements may have used any of our builds. Put on one zero, their energies agreed within 0.13 meV per atom in nine of ten, but about one magnetic run in fifty ended in another state."}, "notes": ["A learned potential took the relaxation's first steps, and DFT finished it. No distortion of lower symmetry was looked for, except any that an order of spins or orbitals brings, so the crystal may be unstable against one.", "The hull is built from a list of measured and predicted phases of these elements, in the same method. Most of those were relaxed by a learned potential and then loosely by DFT, which in a few left the potential's cell as it was.", "The states at the Fermi level are averaged over about 0.1 eV.", "The formation energy is relative to bcc Ba, hcp Mg and tetragonal In."], "structure": {"cell": {"a": 12.302, "b": 5.306, "c": 8.702, "beta": 134.36}, "sites": [["Ba", "4i", 0.0503, 0, 0.3018], ["Mg", "4i", 0.3277, 0, 0.2473], ["In", "4i", 0.3408, 0, 0.8955]], "relaxed_in": "r²SCAN", "before_relaxation": {"source": "a calculated one from the Alexandria database", "space_group": "C2/m", "cell": {"a": 12.253, "b": 5.345, "c": 8.695, "beta": 134.08}, "sites": [["Ba", "4i", 0.0491, 0, 0.3016], ["Mg", "4i", 0.33, 0, 0.2539], ["In", "4i", 0.3391, 0, 0.8946]]}}, "values": {"formation_energy_eV_per_atom": -0.397, "energy_above_hull_meV_per_atom": 43, "cohesive_energy_eV_per_atom": 2.45, "band_gap_eV": 0.0, "states_at_fermi_level_per_eV_per_atom": 0.81, "unenhanced_sommerfeld_coefficient_mJ_per_K2_per_mol_of_atoms": 1.9, "density_g_per_cm3": 4.52, "volume_Å3_per_atom": 33.84, "magnetic_order": "none", "dimensions_of_bonding": 3, "is_polar": false, "nearest_neighbours_Å": {"In–In": 2.95, "Mg–In": 3.05, "Ba–Mg": 3.6}, "neighbours": {"Ba": "6 Mg at 3.60 to 4.06 Å, 6 In at 3.67 to 3.87 Å and 4 Ba (3 at 4.40 and 1 at 4.48 Å)", "Mg": "3 In (2 at 3.05 and 1 at 3.18 Å), 1 Mg at 3.35 Å and 6 Ba at 3.60 to 4.06 Å", "In": "1 In at 2.95 Å, 3 Mg (2 at 3.05 and 1 at 3.18 Å) and 6 Ba at 3.67 to 3.87 Å"}, "lowest_mixture_of_other_formulas": [{"formula": "Ba2MgIn3", "space_group": "Cm", "share_of_atoms": 0.531, "formation_energy_eV_per_atom": -0.542, "structure_is_from": "Alexandria"}, {"formula": "Ba2MgIn", "space_group": "Cmcm", "share_of_atoms": 0.271, "formation_energy_eV_per_atom": -0.375, "structure_is_from": "Alexandria"}, {"formula": "Ba2Mg17", "space_group": "R-3m", "share_of_atoms": 0.198, "formation_energy_eV_per_atom": -0.068, "structure_is_from": "the Materials Project"}], "energy_above_that_mixture_meV_per_atom": 6}, "notes_on_the_results": {"notes": ["The crystal lies 43 meV per atom above another structure of this formula, one from Alexandria in space group P4/nmm. That structure has a formation energy of −0.439 eV per atom and 34.5 Å³ per atom, and is listed with 6 atoms in its primitive cell. On its own mesh of k-points, that structure's gap is zero in r²SCAN.", "No moments survive from a start with parallel spins."]}, "run_times": {"relaxation_and_ground_state": ["The learned potential PET-MAD, first guess at the structure, which DFT may not use (6 atoms): 11 s on 4 vCPUs (AMD EPYC).", "r²SCAN single point, 4 runs (6 atoms): from 7 s (160 k-points, light settings) to 23 s (480 k-points) on 4 vCPUs (Intel Xeon), summing to 62 s.", "r²SCAN relaxation (6 atoms, 180 k-points, 6 steps): 11 s on 16 vCPUs (Intel Xeon).", "r²SCAN single point with band energies (6 atoms, 256 k-points, bands at 324 k-points): 18 s on 16 vCPUs (Intel Xeon).", "Together these used 13 vCPU-minutes."]}}